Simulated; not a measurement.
{"formula": "ScPdP", "space_group": "P-62m", "property": "band gap", "method": {"name": "HSE06, without phonons or spin–orbit coupling", "program": "dft", "known_error": "In our tests HSE06 closed several narrow gaps, of up to 0.3 eV, and an optical one of 0.75 eV. A zero can also be false where the real crystal has a lower symmetry."}, "caution": "The crystal's structure or ground state is in some doubt; see the notes after the results.", "structure": {"cell": {"a": 6.603, "c": 3.776}, "sites": [["Sc", "3f", 0.4042, 0, 0], ["Pd", "3g", 0.7351, 0, 0.5], ["P", "1a", 0, 0, 0], ["P", "2d", "1/3", "2/3", 0.5]], "relaxed_in": "r²SCAN", "starting_structure": "a calculated one from the Alexandria database"}, "values": {"band_gap_eV": 0.0}, "ground_state": {"method": "r²SCAN", "program": "dft", "energy_above_hull_meV_per_atom": 17, "band_gap_eV": 0.0, "magnetic_order": "none"}, "notes_on_the_results": {"notes": ["The valence and conduction bands overlap, by at least 0.34 eV.", "The remaining notes are on the crystal's structure and ground state.", "The crystal lies 17 meV per atom above another structure of this formula, one built by analogy with a form of ScPtP, in space group Pnma."]}, "run_times": {"this_property": ["HSE06 single point with band energies (9 atoms, 112 k-points, bands at 8 k-points): 41 s on 16 vCPUs (Intel Xeon)."]}}